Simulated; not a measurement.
{"formula": "Sr3O(CO4)", "space_group": "I4/mcm", "property": "point defect", "of": {"defect": "O vacancy", "site": ["O", "16l", 0.1182, 0.6182, 0.3328]}, "method": {"name": "DD-RSH-CAM supercell at one k-point, with the atoms held where r²SCAN left them after a search in PBEsol, and corrected for its size", "program": "VASP 6.6.1, with our DFT code for the band gap and the permittivities, and pydefect 0.10.1 for the correction", "known_error": "Seven anion vacancies' levels were 0.2 eV from measured ones on average."}, "notes": ["The remaining notes are on the crystal's structure and ground state.", "The gap in r²SCAN is typically 20 to 30% too narrow, by our tests."], "caution": "Some of these results are doubtful; see the notes after them.", "structure": {"cell": {"a": 6.816, "c": 10.023}, "sites": [["Sr", "4a", 0, 0, 0.25], ["Sr", "8h", 0.1814, 0.6814, 0], ["C", "4b", 0, 0.5, 0.25], ["O", "4c", 0, 0, 0], ["O", "16l", 0.1182, 0.6182, 0.3328]], "relaxed_in": "r²SCAN", "starting_structure": "a guess, made by putting other elements into a known structure and scaling its cell"}, "values": {"host_band_gap_eV": 8.37, "stable_charges": [2, 0, -1, -2], "transition_levels": [{"charges": "+2/0", "above_valence_band_eV": 4.79, "below_conduction_band_eV": 3.58}, {"charges": "0/-1", "above_valence_band_eV": 7.03, "below_conduction_band_eV": 1.34}, {"charges": "-1/-2", "above_valence_band_eV": 7.79, "below_conduction_band_eV": 0.59}]}, "ground_state": {"method": "r²SCAN", "program": "our DFT code", "energy_above_hull_meV_per_atom": 71, "magnetic_order": "none"}, "notes_on_the_results": {"notes": ["Charges from +2 to −2 were calculated, in a supercell of 72 atoms whose images lie 9.6 Å apart. There, at one mean-value k-point, away from Γ, VASP relaxed ten defect structures with PBEsol, and then, with r²SCAN, the best at each charge that the defect held. A relaxation stops, often at its first step in the second functional, once it is predicted to gain under 4 meV more in the first or 8 meV in the second, and that gain is counted. One that runs out of steps may have up to 50 meV left. The size correction (after Kumagai and Oba) uses a static permittivity of 13.6 to 17.1 by axis. Of two sites it is on the one that is lowest at a charge of +2, by 1.33 eV in PBEsol. Its other charges were started only there, and on another site its levels may differ.", "VASP then ran DD-RSH-CAM on five of the defect's structures and on the perfect cell, with the atoms held. Those are the states that were stable in r²SCAN or might become so, and the hybrid hasn't tested any other charge. The valence-band top is the perfect cell's highest level, moved by r²SCAN's step from its k-point to the true top, and the gap of 8.4 eV is DD-RSH-CAM's by our DFT code. DD-RSH-CAM's share of exact exchange falls from 100% at short range to 30% at long range, which is the inverse of the crystal's electronic permittivity, and is half way between at 0.3 Å.", "As the Fermi level rises through the gap, the defect's charge goes from +2 to 0, then −1, then −2. (+2/0) lies 4.79 eV above the valence-band top and 3.58 eV below the conduction-band bottom. It takes more than one electron at once (negative U), and there the charge +1 lies 0.11 eV higher. (0/−1) lies 7.03 eV above the valence-band top and 1.34 eV below the conduction-band bottom. (−1/−2) lies 7.79 eV above the valence-band top and 0.59 eV below the conduction-band bottom.", "Counting from the valence-band top, the study from r²SCAN's energies, in HSE06's gap of 6.6 eV, has (+2/0) at 3.28 eV; (0/−1) at 5.77 eV. That puts (+2/0) 3.30 eV and (0/−1) 0.81 eV below HSE06's conduction-band bottom.", "At a charge of +2, its nearest C (at first 1.41 Å away) moves about 0.35 Å outwards. At a charge of 0, its nearest C (at first 1.41 Å away) moves about 0.15 Å inwards. At a charge of −1, with one unpaired electron and 66% of the atoms' spin on three Sr and one C, its nearest C (at first 1.41 Å away) moves about 0.05 Å inwards. At a charge of −2, its nearest C (at first 1.41 Å away) moves about 0.25 Å outwards.", "At a charge of 0, DD-RSH-CAM leaves a force of 1.1 eV/Å, net of any in the perfect cell, on an atom, so that state might gain up to some tenths of an eV by relaxing.", "In the study in r²SCAN, the last electron at a charge of −2 is bound hardly more deeply, if at all, than one that traps itself in the perfect crystal, which gains 0.38 eV with its self-interaction avoided. So it may belong or pass to the host, and that charge may not be stable. In our tests on nine oxides of Zn, Cd or main-group metals, DD-RSH-CAM's gap was always wider than the measured one, by 0.7 eV on average. So this gap may be too wide, and levels may lie nearer one edge or both than is given."]}, "run_times": {"this_property": ["Our DFT code, r²SCAN DFPT permittivity and Born charges with their ground state (18 atoms, 75 k-points, further k-points of its own for the field's response): 9 s on 16 vCPUs (Intel Xeon).", "Our DFT code, RPA@r²SCAN dielectric matrix at one q-point with its ground state (18 atoms, 4 k-points, 971 empty bands, 150 eV screening cutoff): 32 s on 16 vCPUs (Intel Xeon).", "Our DFT code, DD-RSH-CAM single point (18 atoms, 3×3×3 k-mesh): 23 s on 16 vCPUs (Intel Xeon).", "Our DFT code, DD-RSH-CAM's screened stand-in single point with band energies (18 atoms, 3×3×3 k-mesh, bands at 2 k-points): 47 s on 16 vCPUs (Intel Xeon).", "Our DFT code, r²SCAN single point (18 atoms, 75 k-points): 6 s on 4 vCPUs (Intel Xeon).", "Our DFT code, HSE06 single point with band energies (18 atoms, 3×3×3 k-mesh, bands at 2 k-points): 27 s on 16 vCPUs (AMD EPYC).", "Our DFT code, r²SCAN single point with band energies (18 atoms, 75 k-points, bands at 4 k-points): 13 s on 4 vCPUs (Intel Xeon).", "Our DFT code, r²SCAN DFPT Γ-point phonons, permittivity and Born charges with their ground state (18 atoms, 75 k-points, further k-points of its own for the field's response): 41 s on 16 vCPUs (Intel Xeon).", "pydefect, finite-size charge corrections, 17 runs: 2 to 4 s each on 4 vCPUs (AMD EPYC), summing to 40 s.", "Its runs, timed or not, include those on the perfect crystal, and the semilocal search for the defect's structures."]}}